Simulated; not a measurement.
{"step": "CH* → C* + H*", "covered_by": "Si*, 9 in the cell, or 7.8 a nm²", "face": "NiSi(111)", "about": "Part of a network of reactions for the thermal atomic layer deposition of NiSi on itself. The slab was cut from the crystal at rev-vdW-DF2's lattice (a = 5.156, b = 3.364, c = 5.600 Å), and is 8.2 Å thick, with its lowest 57% of atoms held and Ni and Si outermost. In rev-vdW-DF2 it had the lowest surface energy, by only 1 to 3%, of 39 endings of 9 low-index faces that aren't polar, each in its smallest cell, at chemical potentials midway between those of the film's equilibria with its two neighbouring solids. In rev-vdW-DF2's tests of this slab with Cl, CO and an adatom, a finer k-mesh than the energies' moved an energy of adsorption by up to 0.01 eV (0.8%), a wider cell (where the site was the same) by 0.009 eV (0.7%), and more held layers by 0.03 eV (2.3%), where the percentages are of those energies' mean size.", "method": "Plane-wave PAW DFT in our DFT code. rev-vdW-DF2 made the structures and vibrations, from starts that learned potentials proposed, and r²SCAN+rVV10, optB88-vdW and RPBE are single points on those structures. optB88-vdW is close kin to rev-vdW-DF2, so their agreement shows little. RPBE has no dispersion, so it binds large fragments too weakly, to the slab and to each other. A star marks what is adsorbed. Energies are electronic, with no zero-point energy unless they say so. PET-MAD ran with D3 dispersion. The slab is Ni42Si48, with its lowest 51 atoms held, in a cell of 1.16 nm² by 25 Å, with a dipole correction. Its k-mesh is 2×2 shifted for structures and 3×3 shifted for energies, which are extrapolated from a Gaussian smearing of 0.2 eV. Each energy had a search for lower electronic states. rev-vdW-DF2's also tested for a magnet, and the other methods have spin only where it found one. In a bond or a structure the slab's atoms are marked (s) and the layer's (l), and z is from the slab's highest atom under the layer alone. Atoms count as bonded within 1.22 times the sum of their covalent radii plus 0.1 Å, and hollows of different stacking aren't told apart. Wavenumbers are with the slab held still, so by the reduced mass the stretch of a bond to one of its atoms is too low, by up to about half where that atom is much the lighter. The layer is held still too, so the stretch of a heavy atom's bond to one of its light atoms can be several times too low. The layer serves as the surface. Its atoms stay near their places in the lowest arrangement found in which all touch the slab, and none of the slab's moves by over about 1.8 Å. Each energy is taken against that layer alone. Whatever the equation names is added to the whole layer. Whether such a layer would form, or last at a process's temperature, isn't tested here. Each reactant and product is at its lowest found, in a cell of its own with the whole layer.", "the_layer_alone_in_rev-vdW-DF2": {"copies_by_their_bonds": {"Si to 1 Ni and 3 Si": 2, "Si to 1 Ni and 1 Si": 2, "Si to 2 Ni and 3 Si": 2, "Si to 1 Ni and 2 Si": 1, "Si to 2 Ni and 1 Si": 1, "Si to 3 Si": 1}, "contacts_of_bonding_length_between_copies": {"Si–Si": 8}}, "search": "The learned potential PET-MAD began 18 scans and 40 guesses with the bonds half made, and refined the lowest. DFT tried 2 of its lowest paths, and a lower one may exist. Moves between sites are taken to be faster than the step.", "known_errors": ["Against 15 barriers of small molecules on Ru, Rh, Ir and NiAl, derived from measurements (three are those of functionals that match molecular beams, one of them RPBE), the mean absolute error was 0.41 eV (46% of the mean size) in rev-vdW-DF2, 0.50 (55%) in r²SCAN+rVV10, 0.35 (39%) in optB88-vdW and 0.16 (18%) in RPBE. On average rev-vdW-DF2 put the 7 from the gas 0.56 eV (77%) too low, the 5 splittings on the surface 0.29 eV (31%) too low and the 3 recombinations 0.28 eV (22%) too high. In rev-vdW-DF2, 29 differences between them of over 0.2 eV (0.87 on average) were 58% off, and 86% had the right sign. So rev-vdW-DF2 missed our pass mark (0.2 eV and 25%, with differences under 50% off and 85% right in sign). RPBE met it. Trends between faces are barely tested. No measured case had a halogen, a precursor or a large ligand, or was on Mo or a silicide.", "That check is of clean faces. Among spectators only two values were checked, water's binding among O on Ru and CO's barrier to burning among O on Rh (with 0.44 of a layer, against the measured 0.5), and the mean absolute error was 0.18 eV (20% of the mean size) in rev-vdW-DF2, 0.33 (37%) in r²SCAN+rVV10, 0.18 (21%) in optB88-vdW and 0.27 (30%) in RPBE. These are too few for a pass.", "A lower arrangement may exist. A fragment that is no step's reactant has seldom had such a start.", "Of 161 random states and tops on covered faces, a search twice as long from another seed found one lower by over 0.1 eV for 29 (18%), by 1.12 eV at most, and only a higher one for 25. It found one for 1 of the 2 that had none.", "In 14 random cases with no spin in the narrower cells, VASP's r²SCAN+rVV10 gave the saddles' heights over their two ends within 0.008 eV of this program's on average (1.0% of their mean size), and 0.04 eV at worst."], "outcome": "The top is a saddle that was converged on DFT's forces, with a negative curvature along its mode. DFT relaxations from its two sides gave the structures before and after it. Those could stop at 0.05 eV/Å, so either may be a shelf and no true minimum.", "top_above_the_reactants_eV": {"covered": {"rev-vdW-DF2": 2.07, "r²SCAN+rVV10": 2.02, "optB88-vdW": 2.13, "RPBE": 2.12, "range": "0.11 eV, 5% of their mean size (0.11 eV without RPBE)"}, "clean": {"rev-vdW-DF2": 1.76, "r²SCAN+rVV10": 1.87, "optB88-vdW": 1.78, "RPBE": 1.78}}, "top_above_the_products_eV": {"covered": {"rev-vdW-DF2": 1.55, "r²SCAN+rVV10": 1.56, "optB88-vdW": 1.66, "RPBE": 1.5, "range": "0.16 eV, 10% of their mean size (0.11 eV without RPBE)"}, "clean": {"rev-vdW-DF2": 1.34, "r²SCAN+rVV10": 1.63, "optB88-vdW": 1.38, "RPBE": 1.34}}, "reaction_energy_eV": {"covered": {"rev-vdW-DF2": 0.52, "r²SCAN+rVV10": 0.47, "optB88-vdW": 0.47, "RPBE": 0.62, "range": "0.15 eV, 29% of their mean size (0.05 eV without RPBE)", "signs": "agree"}, "clean": {"rev-vdW-DF2": 0.42, "r²SCAN+rVV10": 0.24, "optB88-vdW": 0.39, "RPBE": 0.43}}, "rise_of_the_top_from_the_clean_face_eV": {"rev-vdW-DF2": 0.09, "r²SCAN+rVV10": 0.04, "optB88-vdW": 0.06, "RPBE": 0.15, "range": "0.11 eV, of values near zero (0.05 eV without RPBE)", "signs": "agree"}, "rates": {"about": "By transition-state theory, at kT/h over the highest in free energy of the top and the two sides, with no tunnelling, diffusion or count of equivalent paths. Where two fragments meet, a constant is per site, and is to be multiplied by both coverages. The adsorbate's atoms vibrate harmonically on a rigid slab, with imaginary modes and those under 50 cm⁻¹ raised to that, which understates the entropy of what is loosely bound. They leave out the layer's own vibrations and the entropy of its arrangements.", "°C": [200, 300, 400], "forward": {"rev-vdW-DF2_zero_point_change_to_the_top_eV": -0.17, "rev-vdW-DF2_prefactor_over_the_top_at_300_°C_per_s": "1.1e+13", "log10_rate_constant_per_s": {"rev-vdW-DF2": [-7.3, -3.6, -1.1], "r²SCAN+rVV10": [-6.8, -3.2, -0.8], "optB88-vdW": [-7.9, -4.2, -1.6], "RPBE": [-7.8, -4.1, -1.5], "range": [1.1, 1.0, 0.8], "range_without_RPBE": [1.1, 1.0, 0.8]}}, "backward": {"rev-vdW-DF2_zero_point_change_to_the_top_eV": -0.08, "rev-vdW-DF2_prefactor_over_the_top_at_300_°C_per_s": "8.6e+12", "log10_rate_constant_per_s": {"rev-vdW-DF2": [-2.8, 0.0, 2.0], "r²SCAN+rVV10": [-2.8, 0.0, 1.9], "optB88-vdW": [-3.9, -0.9, 1.2], "RPBE": [-2.2, 0.5, 2.4], "range": [1.7, 1.4, 1.2], "range_without_RPBE": [1.1, 0.9, 0.8]}}}, "in_rev-vdW-DF2": {"apart": {"CH*": "C to 3 Si", "C*": "C to 4 Si", "H*": "H to 1 Si"}, "along_the_path": {"before": {"eV_against_the_top_on_the_structures_mesh": -1.84, "parting_C1–H2_Å": 1.1, "bonded": "C to 3 Si"}, "top": {"eV_against_the_top_on_the_structures_mesh": 0.0, "parting_C1–H2_Å": 1.77, "bonded": "C to 3 Si; H to 1 Si"}, "after": {"eV_against_the_top_on_the_structures_mesh": -0.57, "parting_C1–H2_Å": 2.9, "bonded": "C to 3 Si; H to 1 Ni and 1 Si"}}, "at_the_top": {"bonds_to_the_slab_Å": {"C1–Si(l)": [1.82], "C1–Si(s)": [1.85, 1.9], "H2–Si(s)": [1.7]}, "bader_charge_e": -2.46, "bader_charges_e": {"C1": -2.22, "H2": -0.24}, "work_function_eV": {"the_layer_alone": 4.68, "with_it": 4.66}, "wavenumbers_cm-1": "1065i 473 550 628 746 1140", "structure_Å": "C1 0.00 0.00 0.72; H2 1.48 0.94 0.97; Si(s) -0.71 1.32 -0.45; Si(s) 0.98 -0.91 -0.56; Si(l) -1.58 -0.80 1.16; Si(s) 2.26 1.94 -0.15"}}, "doubts": ["Some of these results are doubtful; see the notes after them."], "notes_on_the_results": {"doubts": ["CH* moves an atom of the slab or the layer by 0.87 Å, so it doesn't simply lie on the face as that was cut.", "C* moves an atom of the slab or the layer by 1.06 Å, so it doesn't simply lie on the face as that was cut.", "C* on the clean face moves distant atoms of the slab by up to 0.46 Å, so its energy may include a change of the face itself.", "H* moves an atom of the slab or the layer by 0.92 Å, so it doesn't simply lie on the face as that was cut."]}, "run_times": ["a search for a fragment's layers with the learned potential PET-MAD (111 atoms): 1,681 s on 16 vCPUs (AMD EPYC).", "anneals by molecular dynamics, and relaxations with a learned potential, and not DFT (99 atoms): 115 s on one shared H100.", "relaxations with a learned potential, and not DFT (99 atoms): 1 s on one shared H100.", "rev-vdW-DF2 relaxation of a slab in our DFT code, 5 runs (99 atoms): 56 to 155 s each on 16 vCPUs (AMD EPYC, Intel Xeon).", "rev-vdW-DF2 single point on a slab in our DFT code, with a search for lower electronic states, 3 runs (99 to 101 atoms): 49 to 680 s each on 16 vCPUs (AMD EPYC, Intel Xeon).", "a search for a fragment's poses with the learned potential PET-MAD (101 atoms): 213 s on 16 vCPUs (Intel Xeon).", "a search for a step's saddles with the learned potential PET-MAD (101 atoms): 1,337 s on 16 vCPUs (Intel Xeon).", "rev-vdW-DF2 search for a saddle and its ends in our DFT code, with the learned potential PET-MAD choosing the steps (101 atoms): 1,306 s on 16 vCPUs (AMD EPYC).", "r²SCAN+rVV10 single point on a slab in our DFT code, with a search for lower electronic states, 2 runs (99 to 101 atoms): 164 to 301 s each on 16 vCPUs (AMD EPYC, Intel Xeon).", "optB88-vdW single point on a slab in our DFT code, with a search for lower electronic states, 2 runs (99 to 101 atoms): 69 to 172 s each on 16 vCPUs (AMD EPYC, Intel Xeon).", "RPBE single point on a slab in our DFT code, with a search for lower electronic states, 2 runs (99 to 101 atoms): 45 to 57 s each on 16 vCPUs (AMD EPYC).", "rev-vdW-DF2 force constants of an adsorbate by finite differences in our DFT code (101 atoms): 199 s on 16 vCPUs (AMD EPYC)."]}